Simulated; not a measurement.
{"formula": "WMoS4", "space_group": "P-6m2", "property": "point defect", "of": {"defect": "Mo on W's site"}, "method": {"name": "r²SCAN+rVV10 supercell at one k-point, searched from several starting structures in PBEsol, corrected for its size, and set against HSE06's band edges", "program": "VASP 6.6.1, with our DFT code for the band edges and the permittivity, and pydefect 0.10.1 for the correction", "known_error": "This sort of defect wasn't checked systematically, but donors' levels deeper than 0.1 eV were 0.4 eV from measured ones on average, and anion vacancies' 0.6 eV; formation energies were 0.5 eV off for Schottky and Frenkel pairs, nearly all in halides, and a like calculation of neutral oxygen vacancies was 0.8 eV off."}, "notes": ["Charges from +2 to −2 were calculated, in a supercell of 54 atoms whose images lie 9.5 Å apart. There, at one mean-value k-point, away from Γ, VASP relaxed 13 defect structures with PBEsol, and then, with r²SCAN+rVV10, the best at each charge that the defect held. A relaxation stops, often at its first step in the second functional, once it is predicted to gain under 4 meV more in the first or 8 meV in the second, and that gain is counted. One that runs out of steps may have up to 50 meV left. The size correction (after Kumagai and Oba) uses a static permittivity of 5.6 to 14.1 by axis.", "Where Mo has a partly filled d or f shell, its levels are less sure, since r²SCAN misplaces such a shell.", "An electron that might trap itself beside it wasn't sought. Only the nearest neighbours are listed, so longer bonds may be left out."], "caution": "The crystal's structure or ground state is in some doubt; see the notes after the results.", "values": {"host_band_gap_eV": 1.37, "stable_charges": [0], "transition_levels": [], "formation_energy_with_fermi_level_at_valence_band_top_eV": {"0": -0.06}, "formation_energy_with_fermi_level_in_mid_gap_eV": -0.06, "growth_for_these_energies": {"favours_the_defect": "most", "chemical_potentials_from_elements_at_0_K_eV": {"Mo": -0.23, "W": 0.0}, "in_equilibrium_with": ["solid MoS₂ from the Materials Project"]}}, "structure": {"cell": {"a": 3.171, "c": 12.464}, "sites": [["W", "1a", 0, 0, 0], ["Mo", "1d", "1/3", "2/3", 0.5], ["S", "2g", 0, 0, 0.3751], ["S", "2h", "1/3", "2/3", 0.1253]], "relaxed_in": "r²SCAN+rVV10", "starting_structure": "a calculated one from the Alexandria database"}, "ground_state": {"method": "r²SCAN+rVV10", "program": "our DFT code", "energy_above_hull_meV_per_atom": 0, "magnetic_order": "none"}, "notes_on_the_results": {"notes": ["Aligned by the mean electrostatic potential, HSE06's valence-band top lies 0.25 eV below r²SCAN+rVV10's, and its conduction-band bottom 0.09 eV above r²SCAN+rVV10's, whose gap is 1.02 eV with the supercell's settings. These values leave out spin–orbit coupling, which narrows the ground state's gap by 0.02 eV. Unless it is said below, a deep level stays put while those edges move, so its depth changes by that edge's shift.", "The defect is neutral at every Fermi level, with no level in the gap.", "At a charge of 0, it has 6 S at 2.40 Å, where W had 6 S at 2.41 Å.", "When neutral it costs about nothing, so it mixes freely with the host.", "The remaining notes are on the crystal's structure and ground state.", "The crystal's relaxation began in space group P3m1 with 6 atoms in the primitive cell, and ended within 0.03 Å of the higher symmetry of space group P-6m2.", "At its size, the gap in r²SCAN+rVV10 is typically 20 to 40% too narrow, by our tests, and can be under half the real one."]}, "run_times": {"this_property": ["Our DFT code, r²SCAN single point, 2 runs (6 atoms): 5 s (98 k-points) and 8 s (432 k-points) on 4 vCPUs (AMD EPYC).", "Our DFT code, r²SCAN single point with band energies, 3 runs (6 atoms, 225 k-points): from 5 s (bands at 17 k-points) to 13 s (bands at 179 k-points) on 4 vCPUs (AMD EPYC), summing to 24 s.", "Our DFT code, HSE06 single point with band energies (6 atoms, 225 k-points, bands at 1 k-point): 37 s on 16 vCPUs (AMD EPYC).", "Our DFT code, HSE06 single point (6 atoms, 225 k-points): 27 s on 16 vCPUs (AMD EPYC).", "Our DFT code, r²SCAN DFPT Γ-point phonons, permittivity and Born charges with their ground state (6 atoms, 225 k-points, 4,704-point non-uniform k-mesh for the field's response in a reduced basis): 7.6 min on 16 vCPUs (AMD EPYC).", "pydefect, finite-size charge corrections, 12 runs: 2 to 3 s each on 4 vCPUs (AMD EPYC), summing to 28 s.", "Its runs, timed or not, include those on the perfect crystal, and any on an element, but not those behind its hull of competing phases."]}}